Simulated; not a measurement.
{"material": "amorphous SiO₂/largely crystalline HfO₂ with an oxide layer of 50% Al and 50% B", "family": "dipole layers between amorphous silica and largely crystalline hafnia", "design": {"dopant": "Al", "codopant": "B", "share": 50}, "added_cations_1e14_per_cm2": {"Al": 3.63, "B": 3.63}, "method": "Learned potentials made this structure. NEP89 quenched the two films, and PET-MAD relaxed them, and then, with every mass set to 25 u, melted the middle of the stack at 5000 K, held it at 3200 K for 4.5 ps, cooled it to 1400 K in 9 ps and then to 100 K, and relaxed it. r²SCAN at 500 eV (PAW, Γ point, dipole correction) then relaxed it for up to 12 steps, towards 0.12 eV/Å. Atoms tagged 0 stayed where the potentials put them, and those tagged 2 moved as one body. The undoped stacks' and crystalline oxides' values were calculated beforehand in the DFT code, with the same PAW files. A threshold shift is the vacuum step of a blank, which is the same stack with a layer of HfO₂, less this stack's.", "check_against_measurements": "This method missed its check: for six elements, differences between mean shifts were 0.32 V off, where 0.25 was allowed and predicting no change gives 0.44. That supports a large change's direction, and not its size. The other quantities are unchecked. Measured with Al alone, in other stacks: +40 mV for each 10¹⁴/cm² (Suarez-Segovia et al., IEEE Electron Device Letters), and +0.12 V for 0.56 nm of its oxide (Zheng et al., IEEE Transactions on Electron Devices, 2022). No measured shift was compared for B.", "limits": "There is no silicon channel, gate metal or fixed charge, and the layer was put at the interface by hand. The potentials have no explicit long-range electrostatics. PET-MAD's energies favour large dipoles more than r²SCAN's do, so it probably exaggerates differences between layers. The slab's free faces can set its gap. The melt's height is fixed by an assumed volume for each oxide, which the added thickness mostly repeats.", "note": "This is one small glass. Its step scatters from glass to glass by 0.6 to 1.2 V, depending on the layer, so only the mean of many is a prediction. A state's shares are as the DFT code divides it among the atoms, and another division would give other shares.", "zero_of_the_shifts": "The blank only adds HfO₂ to HfO₂, which should shift nothing, yet its vacuum step lies 0.26 ± 0.05 V from that of the stack with no layer, for an unknown cause. So the zero of these shifts is unsure by about that much, and those from the blank were mostly more negative than the measured ones.", "threshold_shift_of_all_cells_V": {"mean": 0.003, "standard_error": 0.094, "cells": 128, "mean_from_the_stack_with_no_layer": 0.268}, "r2SCAN": {"vacuum_step_hafnia_less_silica_eV": -2.426, "slab_gap_eV": 3.976, "highest_filled_state_shares": {"Si": 0.04, "O": 0.95, "Hf": 0.0, "B": 0.0, "Al": 0.01}, "lowest_empty_state_shares": {"Si": 0.0, "O": 0.4, "Hf": 0.6, "B": 0.0, "Al": 0.0}, "threshold_shift_V": 0.81, "largest_force_left_eV_per_angstrom": 0.117, "dopants": {"Al": {"effective_coordination_number": 4.14, "oxygen_bond_angstrom": 1.78, "share_of_its_oxygens_on_Si": 0.33, "share_of_its_oxygens_on_Hf": 0.53}, "B": {"effective_coordination_number": 2.94, "oxygen_bond_angstrom": 1.369, "share_of_its_oxygens_on_Si": 0.25, "share_of_its_oxygens_on_Hf": 0.58}}, "Si_O_Si_bridges": 43, "oxygens_on_one_Si": 10, "O_O_bonds": 0}, "structure_from_the_learned_potentials": {"cell_angstrom": [10.5, 10.5, 28.0], "elements": "Si O Si O O O O O O Si O O O O Si Si O Si O Si O O O O Si O Si Si O O Si O O Si Si Si O O O Si O Si O O O Si Si Si Si O O O O O O O O O O O Si Si O O Si O O Si O O O O Hf O O O O O O O O O O O Hf Hf Hf O Hf O O O O O Hf Hf O O Hf O Hf O O O Hf O O O O Hf Hf O O Hf O O O O Hf Hf O O Hf Hf O O Hf O O Hf O O O Hf Hf O O O Hf O Hf O Hf O O B O O Al B O B O O O B Al O O Al O Al O O", "tags": "11101010110010101110000110000110000010011010110111100110111000100001110011112122211211121222111221212222121122212221211121121112211112211221222211111111111111111111", "positions_angstrom": [[6.223, 9.77, 10.513], [10.392, 0.74, 10.012], [2.8, 8.047, 11.454], [9.895, 1.526, 5.93], [6.233, 2.394, 11.889], [2.95, 8.216, 5.207], [1.33, 7.364, 11.473], [3.954, 6.67, 8.632], [8.858, 1.984, 11.74], [9.835, 0.71, 11.556], [7.539, 0.433, 5.161], [5.524, 9.154, 5.132], [4.765, 7.403, 13.833], [8.316, 4.594, 7.573], [5.264, 4.585, 14.645], [4.426, 3.384, 8.455], [2.906, 9.117, 12.65], [7.244, 4.446, 8.776], [1.737, 2.424, 10.284], [0.412, 2.685, 6.472], [1.203, 8.597, 7.119], [1.874, 0.763, 8.097], [1.94, 2.366, 6.056], [7.369, 5.747, 9.747], [8.262, 5.86, 11.134], [10.326, 4.081, 5.908], [7.068, 9.426, 5.603], [8.041, 10.284, 8.202], [0.317, 2.795, 8.101], [5.633, 8.52, 9.658], [2.026, 2.217, 11.846], [9.375, 7.399, 7.153], [2.1, 6.208, 6.702], [9.219, 7.242, 5.535], [4.06, 9.236, 5.862], [2.875, 1.327, 6.907], [0.834, 1.097, 12.427], [3.12, 4.274, 8.127], [8.546, 5.795, 5.21], [7.655, 3.002, 11.354], [6.546, 9.496, 12.031], [1.636, 7.568, 5.929], [8.038, 7.187, 11.956], [5.764, 4.244, 8.102], [7.579, 3.162, 9.733], [4.891, 1.904, 11.117], [8.265, 1.59, 6.038], [4.245, 8.236, 8.896], [0.494, 6.748, 10.238], [4.505, 3.019, 10.018], [7.618, 10.187, 9.737], [0.289, 7.352, 5.002], [3.415, 0.221, 5.863], [9.838, 5.75, 10.712], [3.085, 8.688, 9.972], [9.588, 9.929, 7.866], [7.92, 4.48, 11.97], [5.166, 0.502, 10.369], [6.687, 5.241, 15.074], [7.849, 1.303, 7.617], [10.303, 8.498, 7.916], [2.657, 5.803, 8.176], [1.469, 5.933, 9.244], [7.112, 9.356, 7.235], [8.732, 4.411, 6.029], [4.313, 8.902, 7.413], [8.168, 8.371, 5.001], [0.913, 1.649, 9.105], [9.322, 9.891, 12.274], [10.407, 8.036, 9.444], [4.19, 2.051, 7.553], [7.878, 3.098, 5.536], [4.291, 9.884, 17.526], [4.281, 0.914, 19.36], [0.794, 6.419, 19.387], [9.868, 1.185, 17.032], [0.772, 4.255, 22.998], [3.358, 3.206, 17.616], [4.274, 4.256, 22.998], [0.773, 9.505, 22.998], [9.525, 1.846, 20.989], [3.875, 0.068, 15.397], [5.378, 1.25, 17.121], [7.774, 9.504, 22.998], [6.259, 7.349, 15.3], [3.201, 8.811, 14.582], [6.102, 7.425, 18.935], [4.275, 9.504, 22.998], [2.627, 7.207, 18.859], [6.024, 9.822, 21.178], [6.022, 1.848, 20.989], [9.525, 9.821, 21.178], [4.327, 8.451, 19.073], [6.592, 6.604, 17.193], [3.83, 1.96, 15.901], [2.523, 8.354, 22.569], [4.27, 7.064, 22.936], [4.249, 5.238, 15.815], [9.525, 3.104, 22.571], [0.706, 3.213, 18.886], [4.274, 5.689, 21.468], [7.776, 4.255, 22.999], [7.776, 7.063, 22.939], [4.275, 1.814, 22.945], [9.482, 7.074, 18.792], [2.524, 4.573, 21.18], [4.704, 8.379, 16.158], [2.6, 5.808, 17.458], [9.525, 4.568, 21.176], [6.024, 3.104, 22.572], [9.525, 8.353, 22.569], [7.66, 0.507, 19.194], [0.774, 7.062, 22.942], [4.275, 0.442, 21.473], [2.518, 7.1, 20.985], [4.365, 5.891, 19.22], [0.775, 1.814, 22.944], [2.07, 2.15, 14.642], [7.706, 4.707, 17.363], [0.784, 10.023, 17.193], [2.526, 1.852, 20.99], [5.039, 3.007, 14.745], [9.632, 2.118, 18.867], [2.524, 3.106, 22.573], [0.72, 0.604, 19.254], [10.062, 8.644, 17.747], [2.328, 2.034, 18.918], [6.025, 4.572, 21.18], [6.025, 7.097, 20.986], [6.033, 2.13, 18.786], [2.355, 8.818, 17.646], [2.524, 0.833, 17.335], [9.321, 5.774, 17.338], [7.775, 0.439, 21.471], [0.774, 5.691, 21.469], [7.883, 3.112, 18.883], [7.688, 5.916, 19.35], [7.774, 1.813, 22.94], [0.776, 0.441, 21.472], [1.712, 4.461, 14.95], [7.776, 5.688, 21.469], [9.527, 7.097, 20.987], [6.024, 8.354, 22.568], [2.525, 9.825, 21.181], [4.743, 5.133, 13.185], [9.409, 2.085, 15.985], [2.136, 7.292, 15.029], [3.557, 1.748, 12.071], [4.162, 4.817, 17.692], [7.365, 9.706, 18.78], [9.816, 1.785, 14.742], [4.463, 6.444, 12.877], [7.881, 8.561, 19.34], [6.339, 9.41, 17.941], [1.175, 10.007, 15.175], [1.804, 3.451, 14.114], [7.972, 8.76, 12.724], [1.704, 3.528, 12.746], [3.848, 6.797, 11.726], [0.755, 0.939, 14.279], [5.749, 3.955, 17.919], [2.48, 5.783, 15.709], [7.583, 8.4, 14.422], [8.684, 3.144, 16.414]]}, "structure_after_r2SCAN": {"cell_angstrom": [10.5, 10.5, 28.0], "elements": "Si O Si O O O O O O Si O O O O Si Si O Si O Si O O O O Si O Si Si O O Si O O Si Si Si O O O Si O Si O O O Si Si Si Si O O O O O O O O O O O Si Si O O Si O O Si O O O O Hf O O O O O O O O O O O Hf Hf Hf O Hf O O O O O Hf Hf O O Hf O Hf O O O Hf O O O O Hf Hf O O Hf O O O O Hf Hf O O Hf Hf O O Hf O O Hf O O O Hf Hf O O O Hf O Hf O Hf O O B O O Al B O B O O O B Al O O Al O Al O O", "tags": "11101010110010101110000110000110000010011010110111100110111000100001110011112122211211121222111221212222121122212221211121121112211112211221222211111111111111111111", "positions_angstrom": [[6.241, 9.768, 10.504], [10.44, 0.768, 10.01], [2.808, 8.132, 11.411], [9.895, 1.526, 5.93], [6.269, 2.388, 11.89], [2.95, 8.216, 5.207], [1.369, 7.392, 11.471], [3.954, 6.67, 8.632], [8.899, 2.023, 11.729], [9.9, 0.775, 11.545], [7.539, 0.433, 5.161], [5.524, 9.154, 5.132], [4.922, 7.694, 13.733], [8.316, 4.594, 7.573], [5.569, 4.848, 14.56], [4.426, 3.384, 8.455], [2.928, 9.269, 12.543], [7.245, 4.456, 8.774], [1.802, 2.469, 10.214], [0.412, 2.685, 6.472], [1.203, 8.597, 7.119], [1.874, 0.763, 8.097], [1.94, 2.366, 6.056], [7.386, 5.751, 9.76], [8.282, 5.874, 11.143], [10.326, 4.081, 5.908], [7.068, 9.426, 5.603], [8.041, 10.284, 8.202], [0.317, 2.795, 8.101], [5.626, 8.516, 9.676], [2.099, 2.319, 11.767], [9.375, 7.399, 7.153], [2.1, 6.208, 6.702], [9.219, 7.242, 5.535], [4.06, 9.236, 5.862], [2.875, 1.327, 6.907], [0.896, 1.246, 12.394], [3.12, 4.274, 8.127], [8.546, 5.795, 5.21], [7.679, 3.023, 11.35], [6.607, 9.521, 12.019], [1.636, 7.568, 5.929], [8.053, 7.209, 11.969], [5.764, 4.244, 8.102], [7.586, 3.176, 9.735], [4.934, 1.909, 11.104], [8.265, 1.59, 6.038], [4.249, 8.236, 8.884], [0.517, 6.764, 10.246], [4.536, 3.026, 10.018], [7.632, 10.182, 9.736], [0.289, 7.352, 5.002], [3.415, 0.221, 5.863], [9.862, 5.773, 10.744], [3.065, 8.726, 9.911], [9.588, 9.929, 7.866], [7.937, 4.494, 11.984], [5.179, 0.497, 10.374], [6.993, 5.433, 15.09], [7.849, 1.303, 7.617], [10.303, 8.498, 7.916], [2.657, 5.803, 8.176], [1.478, 5.934, 9.257], [7.112, 9.356, 7.235], [8.732, 4.411, 6.029], [4.313, 8.902, 7.413], [8.168, 8.371, 5.001], [0.939, 1.666, 9.086], [9.426, 9.941, 12.25], [10.414, 8.04, 9.447], [4.19, 2.051, 7.553], [7.878, 3.098, 5.536], [4.538, 10.208, 17.382], [4.526, 1.304, 19.244], [1.048, 6.754, 19.252], [10.146, 1.426, 16.925], [1.024, 4.648, 22.865], [3.584, 3.553, 17.463], [4.525, 4.649, 22.865], [1.024, 9.898, 22.866], [9.776, 2.239, 20.856], [4.089, 0.365, 15.256], [5.59, 1.585, 16.991], [8.025, 9.896, 22.865], [6.41, 7.579, 15.213], [3.379, 9.109, 14.454], [6.348, 7.807, 18.818], [4.526, 9.897, 22.865], [2.879, 7.53, 18.72], [6.276, 10.214, 21.046], [6.273, 2.241, 20.856], [9.776, 10.214, 21.045], [4.573, 8.798, 18.962], [6.798, 6.926, 17.105], [4.024, 2.252, 15.776], [2.774, 8.747, 22.436], [4.522, 7.457, 22.803], [4.558, 5.605, 15.686], [9.776, 3.497, 22.438], [0.937, 3.563, 18.725], [4.526, 6.082, 21.335], [8.027, 4.648, 22.866], [8.028, 7.455, 22.806], [4.526, 2.207, 22.812], [9.733, 7.404, 18.664], [2.775, 4.966, 21.047], [4.924, 8.685, 16.061], [2.864, 6.127, 17.318], [9.776, 4.961, 21.043], [6.276, 3.497, 22.439], [9.776, 8.746, 22.436], [7.906, 0.88, 19.04], [1.025, 7.455, 22.809], [4.527, 0.835, 21.34], [2.769, 7.493, 20.852], [4.609, 6.233, 19.094], [1.026, 2.206, 22.811], [2.214, 2.428, 14.558], [7.931, 5.059, 17.276], [1.037, 10.327, 17.114], [2.777, 2.244, 20.857], [5.246, 3.296, 14.64], [9.84, 2.505, 18.684], [2.775, 3.499, 22.44], [0.97, 0.97, 19.134], [10.297, 8.962, 17.629], [2.561, 2.391, 18.781], [6.276, 4.964, 21.047], [6.276, 7.49, 20.854], [6.277, 2.458, 18.658], [2.608, 9.144, 17.55], [2.778, 1.157, 17.224], [9.551, 6.105, 17.209], [8.026, 0.832, 21.338], [1.025, 6.084, 21.336], [8.095, 3.505, 18.857], [7.934, 6.292, 19.228], [8.025, 2.205, 22.808], [1.027, 0.834, 21.339], [2.106, 4.775, 14.715], [8.028, 6.081, 21.336], [9.778, 7.49, 20.854], [6.275, 8.747, 22.435], [2.776, 10.218, 21.048], [5.133, 5.437, 13.096], [9.652, 2.337, 15.937], [2.334, 7.615, 14.982], [3.598, 1.787, 12.06], [4.417, 5.154, 17.565], [7.617, 10.071, 18.644], [9.96, 2.081, 14.662], [4.667, 6.701, 12.801], [8.142, 8.935, 19.203], [6.575, 9.772, 17.824], [1.384, 10.305, 15.104], [2.034, 3.705, 13.954], [8.077, 8.823, 12.662], [1.84, 3.693, 12.596], [3.916, 6.944, 11.711], [0.9, 1.218, 14.227], [5.977, 4.282, 17.812], [2.759, 6.093, 15.569], [7.773, 8.586, 14.392], [9.0, 3.383, 16.516]]}, "run_times": ["melt and quench of 2 cells with the learned potential PET-MAD, 64 runs (164 atoms): 2,103 to 6,297 s each on 4 vCPUs (AMD EPYC, Intel Xeon).", "r²SCAN relaxation, 128 runs (164 atoms): 118 to 925 s each on 16 vCPUs (AMD EPYC, Intel Xeon).", "HSE06 single point, 4 runs (164 atoms): 369 to 558 s each on 16 vCPUs (AMD EPYC)."]}